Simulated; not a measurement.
{"series": "Core levels after adsorption of SiH3(NMe2) on bare silicides and aluminides", "what_changes": "the compound", "about": "These values are gathered from the members' own records, and the series may have further members that aren't given here. A pair of members is compared in the methods that have both. The methods disagree on it if two put it in opposite orders, each by more than any stated margin, and it's otherwise too close to tell if one is within that margin. Signs are counted likewise. A percentage is null where the mean size is within the margin. Agreement between methods doesn't show that they're right.", "quantities": [{"quantity": "Si 2p3/2 binding energy from the Fermi level, in eV", "methods_and_checks": ["Plane-wave PAW DFT in VASP 6.6.1, as the difference of total energies with and without a core hole, corrected on a surface for the hole's periodic images. Each functional takes the same structure, which r²SCAN+rVV10 in our DFT code relaxed, mostly from a learned potential's proposal. Each element's binding energies are tied to one measured line, so the functionals' agreement on their size shows little, and it's their changes between members that test them. The runs have a frozen core, and on our test molecules r²SCAN's 2p shifts of Al, Si, P and S were on average 6 to 7% larger than all-electron PySCF's, by up to 0.6 eV, and some metals' were off by as large a share or more. A small shift whose initial- and final-state parts nearly cancel can be off by a larger one. A member with unlike atoms of an element gives the sort that its note names. Unless the quantity names an element, that atom can be of another element from one member to the next, as the one that binds comes first. Outside metals each face has its own zero, its vacuum level, so a change of binding energy between faces includes that of their potentials, and spectra wouldn't show it as it stands. Members can differ in their site and coverage, and their own records have the known errors."], "members": [{"member": "bare CoSi₂(111), ending in a Si–Co–Si trilayer", "note": "2p3/2 of Si in SiH3(NMe2), bonded to 3 H and N; its sort is unchecked against measurements", "r²SCAN": 101.28, "RPBE": 101.28, "PBEsol": 101.2}, {"member": "bare NiSi(010), in the setting Pnma, whose b is the shortest axis", "note": "2p3/2 of Si in SiH3(NMe2), bonded to 3 H and N, and to 2 Ni of the surface; its sort is unchecked against measurements", "r²SCAN": 101.04, "RPBE": 101.02, "PBEsol": 101.02}, {"member": "bare NiAl(110)", "note": "2p3/2 of Si in SiH3(NMe2), bonded to 3 H and N, and to 2 Ni of the surface; its sort is unchecked against measurements", "r²SCAN": 100.69, "RPBE": 100.69, "PBEsol": 100.69}, {"member": "bare RuAl(110)", "note": "2p3/2 of Si in SiH3(NMe2), bonded to 3 H and N; its sort is unchecked against measurements", "r²SCAN": 101.23, "RPBE": 101.21, "PBEsol": 101.11}], "agreement": {"margin": 0.1, "all methods": {"on_each_member's_sign": {"agree": 4, "disagree": 0}, "on_each_pair's_order": {"agree": 4, "disagree": 0, "too_close_to_tell": 2}}, "RPBE against r²SCAN": {"on_each_member's_sign": {"agree": 4, "disagree": 0}, "on_each_pair's_order": {"agree": 5, "disagree": 0, "too_close_to_tell": 1}, "mean_difference": -0.01, "mean_absolute_difference_as_percent_of_the_mean_size": 0.0, "mean_absolute_difference_in_changes_between_members_as_percent_of_their_mean_size": 4.1}, "PBEsol against r²SCAN": {"on_each_member's_sign": {"agree": 4, "disagree": 0}, "on_each_pair's_order": {"agree": 4, "disagree": 0, "too_close_to_tell": 2}, "mean_difference": -0.055, "mean_absolute_difference_as_percent_of_the_mean_size": 0.1, "mean_absolute_difference_in_changes_between_members_as_percent_of_their_mean_size": 21.4}}}, {"quantity": "shift from free SiH3(NMe2)'s Si bonded to 3 H and N, in eV", "methods_and_checks": ["Plane-wave PAW DFT in VASP 6.6.1, as the difference of total energies with and without a core hole, corrected on a surface for the hole's periodic images. Each functional takes the same structure, which r²SCAN+rVV10 in our DFT code relaxed, mostly from a learned potential's proposal. Each element's binding energies are tied to one measured line, so the functionals' agreement on their size shows little, and it's their changes between members that test them. The runs have a frozen core, and on our test molecules r²SCAN's 2p shifts of Al, Si, P and S were on average 6 to 7% larger than all-electron PySCF's, by up to 0.6 eV, and some metals' were off by as large a share or more. A small shift whose initial- and final-state parts nearly cancel can be off by a larger one. A member with unlike atoms of an element gives the sort that its note names. Unless the quantity names an element, that atom can be of another element from one member to the next, as the one that binds comes first. Outside metals each face has its own zero, its vacuum level, so a change of binding energy between faces includes that of their potentials, and spectra wouldn't show it as it stands. Members can differ in their site and coverage, and their own records have the known errors."], "members": [{"member": "bare CoSi₂(111), ending in a Si–Co–Si trilayer", "note": "2p3/2 of Si in SiH3(NMe2), bonded to 3 H and N; counted from free SiH3(NMe2)'s Si bonded to 3 H and N; its sort is unchecked against measurements", "r²SCAN": -0.14, "RPBE": -0.32, "PBEsol": -0.28}, {"member": "bare NiSi(010), in the setting Pnma, whose b is the shortest axis", "note": "2p3/2 of Si in SiH3(NMe2), bonded to 3 H and N, and to 2 Ni of the surface; counted from free SiH3(NMe2)'s Si bonded to 3 H and N; its sort is unchecked against measurements", "r²SCAN": -0.95, "RPBE": -1.11, "PBEsol": -0.93}, {"member": "bare NiAl(110)", "note": "2p3/2 of Si in SiH3(NMe2), bonded to 3 H and N, and to 2 Ni of the surface; counted from free SiH3(NMe2)'s Si bonded to 3 H and N; its sort is unchecked against measurements", "r²SCAN": -1.19, "RPBE": -1.35, "PBEsol": -1.18}, {"member": "bare RuAl(110)", "note": "2p3/2 of Si in SiH3(NMe2), bonded to 3 H and N; counted from free SiH3(NMe2)'s Si bonded to 3 H and N; its sort is unchecked against measurements", "r²SCAN": -0.74, "RPBE": -0.87, "PBEsol": -0.77}], "agreement": {"margin": 0.1, "all methods": {"on_each_member's_sign": {"agree": 4, "disagree": 0}, "on_each_pair's_order": {"agree": 6, "disagree": 0}}, "RPBE against r²SCAN": {"on_each_member's_sign": {"agree": 4, "disagree": 0}, "on_each_pair's_order": {"agree": 6, "disagree": 0}, "mean_difference": -0.158, "mean_absolute_difference_as_percent_of_the_mean_size": 20.9, "mean_absolute_difference_in_changes_between_members_as_percent_of_their_mean_size": 4.5}, "PBEsol against r²SCAN": {"on_each_member's_sign": {"agree": 4, "disagree": 0}, "on_each_pair's_order": {"agree": 6, "disagree": 0}, "mean_difference": -0.035, "mean_absolute_difference_as_percent_of_the_mean_size": 6.6, "mean_absolute_difference_in_changes_between_members_as_percent_of_their_mean_size": 15.5}}}, {"quantity": "N 1s binding energy from the Fermi level, in eV", "methods_and_checks": ["Plane-wave PAW DFT in VASP 6.6.1, as the difference of total energies with and without a core hole, corrected on a surface for the hole's periodic images. Each functional takes the same structure, which r²SCAN+rVV10 in our DFT code relaxed, mostly from a learned potential's proposal. Each element's binding energies are tied to one measured line, so the functionals' agreement on their size shows little, and it's their changes between members that test them. The runs have a frozen core, and on our test molecules r²SCAN's 2p shifts of Al, Si, P and S were on average 6 to 7% larger than all-electron PySCF's, by up to 0.6 eV, and some metals' were off by as large a share or more. A small shift whose initial- and final-state parts nearly cancel can be off by a larger one. A member with unlike atoms of an element gives the sort that its note names. Unless the quantity names an element, that atom can be of another element from one member to the next, as the one that binds comes first. Outside metals each face has its own zero, its vacuum level, so a change of binding energy between faces includes that of their potentials, and spectra wouldn't show it as it stands. Members can differ in their site and coverage, and their own records have the known errors."], "members": [{"member": "bare CoSi₂(111), ending in a Si–Co–Si trilayer", "note": "1s of N in SiH3(NMe2), bonded to 2 C and Si, and to Si of the surface; its sort is unchecked against measurements", "r²SCAN": 399.88, "RPBE": 399.9, "PBEsol": 400.01}, {"member": "bare NiSi(010), in the setting Pnma, whose b is the shortest axis", "note": "1s of N in SiH3(NMe2), bonded to 2 C and Si, and to Si of the surface; its sort is unchecked against measurements", "r²SCAN": 400.09, "RPBE": 400.07, "PBEsol": 400.2}, {"member": "bare NiAl(110)", "note": "1s of N in SiH3(NMe2), bonded to 2 C and Si, and to Al of the surface; its sort is unchecked against measurements", "r²SCAN": 399.27, "RPBE": 399.29, "PBEsol": 399.42}, {"member": "bare RuAl(110)", "note": "1s of N in SiH3(NMe2), bonded to 2 C and Si, and to Ru of the surface; its sort is unchecked against measurements", "r²SCAN": 399.52, "RPBE": 399.56, "PBEsol": 399.66}], "agreement": {"margin": 0.1, "all methods": {"on_each_member's_sign": {"agree": 4, "disagree": 0}, "on_each_pair's_order": {"agree": 6, "disagree": 0}}, "RPBE against r²SCAN": {"on_each_member's_sign": {"agree": 4, "disagree": 0}, "on_each_pair's_order": {"agree": 6, "disagree": 0}, "mean_difference": 0.015, "mean_absolute_difference_as_percent_of_the_mean_size": 0.0, "mean_absolute_difference_in_changes_between_members_as_percent_of_their_mean_size": 6.4}, "PBEsol against r²SCAN": {"on_each_member's_sign": {"agree": 4, "disagree": 0}, "on_each_pair's_order": {"agree": 6, "disagree": 0}, "mean_difference": 0.133, "mean_absolute_difference_as_percent_of_the_mean_size": 0.0, "mean_absolute_difference_in_changes_between_members_as_percent_of_their_mean_size": 4.6}}}, {"quantity": "shift from free SiH3(NMe2)'s N bonded to 2 C and Si, in eV", "methods_and_checks": ["Plane-wave PAW DFT in VASP 6.6.1, as the difference of total energies with and without a core hole, corrected on a surface for the hole's periodic images. Each functional takes the same structure, which r²SCAN+rVV10 in our DFT code relaxed, mostly from a learned potential's proposal. Each element's binding energies are tied to one measured line, so the functionals' agreement on their size shows little, and it's their changes between members that test them. The runs have a frozen core, and on our test molecules r²SCAN's 2p shifts of Al, Si, P and S were on average 6 to 7% larger than all-electron PySCF's, by up to 0.6 eV, and some metals' were off by as large a share or more. A small shift whose initial- and final-state parts nearly cancel can be off by a larger one. A member with unlike atoms of an element gives the sort that its note names. Unless the quantity names an element, that atom can be of another element from one member to the next, as the one that binds comes first. Outside metals each face has its own zero, its vacuum level, so a change of binding energy between faces includes that of their potentials, and spectra wouldn't show it as it stands. Members can differ in their site and coverage, and their own records have the known errors."], "members": [{"member": "bare CoSi₂(111), ending in a Si–Co–Si trilayer", "note": "1s of N in SiH3(NMe2), bonded to 2 C and Si, and to Si of the surface; counted from free SiH3(NMe2)'s N bonded to 2 C and Si; its sort is unchecked against measurements", "r²SCAN": 0.83, "RPBE": 0.65, "PBEsol": 0.71}, {"member": "bare NiSi(010), in the setting Pnma, whose b is the shortest axis", "note": "1s of N in SiH3(NMe2), bonded to 2 C and Si, and to Si of the surface; counted from free SiH3(NMe2)'s N bonded to 2 C and Si; its sort is unchecked against measurements", "r²SCAN": 0.47, "RPBE": 0.3, "PBEsol": 0.43}, {"member": "bare NiAl(110)", "note": "1s of N in SiH3(NMe2), bonded to 2 C and Si, and to Al of the surface; counted from free SiH3(NMe2)'s N bonded to 2 C and Si; its sort is unchecked against measurements", "r²SCAN": -0.25, "RPBE": -0.4, "PBEsol": -0.28}, {"member": "bare RuAl(110)", "note": "1s of N in SiH3(NMe2), bonded to 2 C and Si, and to Ru of the surface; counted from free SiH3(NMe2)'s N bonded to 2 C and Si; its sort is unchecked against measurements", "r²SCAN": -0.07, "RPBE": -0.17, "PBEsol": -0.05}], "agreement": {"margin": 0.1, "all methods": {"on_each_member's_sign": {"agree": 3, "disagree": 0, "too_close_to_tell": 1}, "on_each_pair's_order": {"agree": 6, "disagree": 0}}, "RPBE against r²SCAN": {"on_each_member's_sign": {"agree": 3, "disagree": 0, "too_close_to_tell": 1}, "on_each_pair's_order": {"agree": 6, "disagree": 0}, "mean_difference": -0.15, "mean_absolute_difference_as_percent_of_the_mean_size": 37.0, "mean_absolute_difference_in_changes_between_members_as_percent_of_their_mean_size": 6.9}, "PBEsol against r²SCAN": {"on_each_member's_sign": {"agree": 3, "disagree": 0, "too_close_to_tell": 1}, "on_each_pair's_order": {"agree": 6, "disagree": 0}, "mean_difference": -0.0425, "mean_absolute_difference_as_percent_of_the_mean_size": 13.0, "mean_absolute_difference_in_changes_between_members_as_percent_of_their_mean_size": 11.4}}}, {"quantity": "C 1s binding energy from the Fermi level, in eV", "methods_and_checks": ["Plane-wave PAW DFT in VASP 6.6.1, as the difference of total energies with and without a core hole, corrected on a surface for the hole's periodic images. Each functional takes the same structure, which r²SCAN+rVV10 in our DFT code relaxed, mostly from a learned potential's proposal. Each element's binding energies are tied to one measured line, so the functionals' agreement on their size shows little, and it's their changes between members that test them. The runs have a frozen core, and on our test molecules r²SCAN's 2p shifts of Al, Si, P and S were on average 6 to 7% larger than all-electron PySCF's, by up to 0.6 eV, and some metals' were off by as large a share or more. A small shift whose initial- and final-state parts nearly cancel can be off by a larger one. A member with unlike atoms of an element gives the sort that its note names. Unless the quantity names an element, that atom can be of another element from one member to the next, as the one that binds comes first. Outside metals each face has its own zero, its vacuum level, so a change of binding energy between faces includes that of their potentials, and spectra wouldn't show it as it stands. Members can differ in their site and coverage, and their own records have the known errors."], "members": [{"member": "bare CoSi₂(111), ending in a Si–Co–Si trilayer", "note": "1s of C in SiH3(NMe2), bonded to 3 H and N; its sort is unchecked against measurements", "r²SCAN": 285.77, "RPBE": 285.78, "PBEsol": 285.74}, {"member": "bare NiSi(010), in the setting Pnma, whose b is the shortest axis", "note": "1s of C in SiH3(NMe2), bonded to 3 H and N; its sort is unchecked against measurements", "r²SCAN": 286.02, "RPBE": 285.97, "PBEsol": 285.94}, {"member": "bare NiAl(110)", "note": "1s of C in SiH3(NMe2), bonded to 3 H and N; its sort is unchecked against measurements", "r²SCAN": 285.91, "RPBE": 285.89, "PBEsol": 285.86}, {"member": "bare RuAl(110)", "note": "1s of C in SiH3(NMe2), bonded to 3 H and N; its sort is unchecked against measurements", "r²SCAN": 285.8, "RPBE": 285.78, "PBEsol": 285.71}], "agreement": {"margin": 0.1, "all methods": {"on_each_member's_sign": {"agree": 4, "disagree": 0}, "on_each_pair's_order": {"agree": 4, "disagree": 0, "too_close_to_tell": 2}}, "RPBE against r²SCAN": {"on_each_member's_sign": {"agree": 4, "disagree": 0}, "on_each_pair's_order": {"agree": 4, "disagree": 0, "too_close_to_tell": 2}, "mean_difference": -0.02, "mean_absolute_difference_as_percent_of_the_mean_size": 0.0, "mean_absolute_difference_in_changes_between_members_as_percent_of_their_mean_size": 20.9}, "PBEsol against r²SCAN": {"on_each_member's_sign": {"agree": 4, "disagree": 0}, "on_each_pair's_order": {"agree": 4, "disagree": 0, "too_close_to_tell": 2}, "mean_difference": -0.0625, "mean_absolute_difference_as_percent_of_the_mean_size": 0.0, "mean_absolute_difference_in_changes_between_members_as_percent_of_their_mean_size": 24.4}}}, {"quantity": "shift from free SiH3(NMe2)'s C bonded to 3 H and N, in eV", "methods_and_checks": ["Plane-wave PAW DFT in VASP 6.6.1, as the difference of total energies with and without a core hole, corrected on a surface for the hole's periodic images. Each functional takes the same structure, which r²SCAN+rVV10 in our DFT code relaxed, mostly from a learned potential's proposal. Each element's binding energies are tied to one measured line, so the functionals' agreement on their size shows little, and it's their changes between members that test them. The runs have a frozen core, and on our test molecules r²SCAN's 2p shifts of Al, Si, P and S were on average 6 to 7% larger than all-electron PySCF's, by up to 0.6 eV, and some metals' were off by as large a share or more. A small shift whose initial- and final-state parts nearly cancel can be off by a larger one. A member with unlike atoms of an element gives the sort that its note names. Unless the quantity names an element, that atom can be of another element from one member to the next, as the one that binds comes first. Outside metals each face has its own zero, its vacuum level, so a change of binding energy between faces includes that of their potentials, and spectra wouldn't show it as it stands. Members can differ in their site and coverage, and their own records have the known errors."], "members": [{"member": "bare CoSi₂(111), ending in a Si–Co–Si trilayer", "note": "1s of C in SiH3(NMe2), bonded to 3 H and N; counted from free SiH3(NMe2)'s C bonded to 3 H and N; its sort is unchecked against measurements", "r²SCAN": -0.48, "RPBE": -0.64, "PBEsol": -0.59}, {"member": "bare NiSi(010), in the setting Pnma, whose b is the shortest axis", "note": "1s of C in SiH3(NMe2), bonded to 3 H and N; counted from free SiH3(NMe2)'s C bonded to 3 H and N; its sort is unchecked against measurements", "r²SCAN": -0.81, "RPBE": -0.97, "PBEsol": -0.86}, {"member": "bare NiAl(110)", "note": "1s of C in SiH3(NMe2), bonded to 3 H and N; counted from free SiH3(NMe2)'s C bonded to 3 H and N; its sort is unchecked against measurements", "r²SCAN": -0.81, "RPBE": -0.97, "PBEsol": -0.86}, {"member": "bare RuAl(110)", "note": "1s of C in SiH3(NMe2), bonded to 3 H and N; counted from free SiH3(NMe2)'s C bonded to 3 H and N; its sort is unchecked against measurements", "r²SCAN": -1.0, "RPBE": -1.12, "PBEsol": -1.03}], "agreement": {"margin": 0.1, "all methods": {"on_each_member's_sign": {"agree": 4, "disagree": 0}, "on_each_pair's_order": {"agree": 5, "disagree": 0, "too_close_to_tell": 1}}, "RPBE against r²SCAN": {"on_each_member's_sign": {"agree": 4, "disagree": 0}, "on_each_pair's_order": {"agree": 5, "disagree": 0, "too_close_to_tell": 1}, "mean_difference": -0.15, "mean_absolute_difference_as_percent_of_the_mean_size": 19.4, "mean_absolute_difference_in_changes_between_members_as_percent_of_their_mean_size": 7.7}, "PBEsol against r²SCAN": {"on_each_member's_sign": {"agree": 4, "disagree": 0}, "on_each_pair's_order": {"agree": 5, "disagree": 0, "too_close_to_tell": 1}, "mean_difference": -0.06, "mean_absolute_difference_as_percent_of_the_mean_size": 7.7, "mean_absolute_difference_in_changes_between_members_as_percent_of_their_mean_size": 15.4}}}, {"quantity": "shift from the substrate's own line, of a surface atom that the species has changed, in eV", "methods_and_checks": ["Plane-wave PAW DFT in VASP 6.6.1, as the difference of total energies with and without a core hole, corrected on a surface for the hole's periodic images. Each functional takes the same structure, which r²SCAN+rVV10 in our DFT code relaxed, mostly from a learned potential's proposal. Each element's binding energies are tied to one measured line, so the functionals' agreement on their size shows little, and it's their changes between members that test them. The runs have a frozen core, and on our test molecules r²SCAN's 2p shifts of Al, Si, P and S were on average 6 to 7% larger than all-electron PySCF's, by up to 0.6 eV, and some metals' were off by as large a share or more. A small shift whose initial- and final-state parts nearly cancel can be off by a larger one. A member with unlike atoms of an element gives the sort that its note names. Unless the quantity names an element, that atom can be of another element from one member to the next, as the one that binds comes first. Outside metals each face has its own zero, its vacuum level, so a change of binding energy between faces includes that of their potentials, and spectra wouldn't show it as it stands. Members can differ in their site and coverage, and their own records have the known errors."], "members": [{"member": "bare CoSi₂(111), ending in a Si–Co–Si trilayer", "note": "2p3/2 of surface Si bonded to 3 Co, and to N of the species; its sort is unchecked against measurements", "r²SCAN": 0.0, "RPBE": -0.01, "PBEsol": 0.01}, {"member": "bare NiSi(010), in the setting Pnma, whose b is the shortest axis", "note": "2p3/2 of surface Ni bonded to H and 4 Si, and to Si of the species; its sort is unchecked against measurements", "r²SCAN": 0.02, "RPBE": 0.01, "PBEsol": 0.01}, {"member": "bare NiAl(110)", "note": "2p3/2 of surface Ni bonded to H, 6 Al and 4 Ni, and to Si of the species; its sort is unchecked against measurements", "r²SCAN": 0.53, "RPBE": 0.49, "PBEsol": 0.48}, {"member": "bare RuAl(110)", "note": "3d5/2 of surface Ru bonded to 6 Al and 4 Ru, and to N of the species; its sort is unchecked against measurements", "r²SCAN": 0.22, "RPBE": 0.2, "PBEsol": 0.22}], "agreement": {"margin": 0.1, "all methods": {"on_each_member's_sign": {"agree": 2, "disagree": 0, "too_close_to_tell": 2}, "on_each_pair's_order": {"agree": 5, "disagree": 0, "too_close_to_tell": 1}}, "RPBE against r²SCAN": {"on_each_member's_sign": {"agree": 2, "disagree": 0, "too_close_to_tell": 2}, "on_each_pair's_order": {"agree": 5, "disagree": 0, "too_close_to_tell": 1}, "mean_difference": -0.02, "mean_absolute_difference_as_percent_of_the_mean_size": 10.4, "mean_absolute_difference_in_changes_between_members_as_percent_of_their_mean_size": 5.6}, "PBEsol against r²SCAN": {"on_each_member's_sign": {"agree": 2, "disagree": 0, "too_close_to_tell": 2}, "on_each_pair's_order": {"agree": 5, "disagree": 0, "too_close_to_tell": 1}, "mean_difference": -0.0125, "mean_absolute_difference_as_percent_of_the_mean_size": 9.1, "mean_absolute_difference_in_changes_between_members_as_percent_of_their_mean_size": 10.6}}}]}